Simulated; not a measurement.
{"formula": "Ti3TaC", "space_group": "C2/m", "property": "orbital make-up of the electronic states", "method": {"name": "r²SCAN, with Löwdin's projections of the states", "program": "our DFT code", "known_error": "In our tests on 61 crystals, our DFT code and VASP agreed within 0.05 eV on a centre and 1 point on a share nine times in ten, but another choice of orbitals often changes a share by 10 to 60% of itself, and typically moves a centre by 0.1 eV, or by 0.3 for an early metal's d and 0.7 for a metal's p."}, "notes": ["Our DFT code projects the states on free atoms' orbitals, made orthogonal by Löwdin's method, and our own script averages over energy, so counts and shares are approximate.", "A shell's centre is the mean energy of the middle 80% of its filled states, over all its element's atoms, and its marks are the means around their 10% and 90% points. Its count includes its share of the bonds, so a formally empty shell has one too.", "Energies are from the Fermi level, and states are counted down to −17 eV. A shell may have gaps between its marks, so its centre is a mean and needn't be a level. Weight in a distant band can pull a mark far out, and the centre too.", "Densities of states are of both spins, and are converged to about 5%, except beside narrow peaks and in dips. Those at the Fermi level are averaged over about 0.1 eV, so beside a steep edge they take in its tail.", "The rest of the states lies in shells that aren't named, such as most elements' outer s, or in no orbital, as between the atoms. Most metals' empty p shells aren't projected on, so their neighbours' counts and shares take in part of that weight.", "These states are calculated without spin–orbit coupling, which would split Ta 5d."], "values": {"filled_shells": {"Ti 3d": {"electrons_per_atom": 2.8, "centre_eV": -1.82, "lower_mark_eV": -4.9, "upper_mark_eV": -0.3}, "Ta 5d": {"electrons_per_atom": 4.1, "centre_eV": -1.73, "lower_mark_eV": -3.2, "upper_mark_eV": -0.5}, "C 2p": {"electrons_per_atom": 3.4, "centre_eV": -3.53, "lower_mark_eV": -4.9, "upper_mark_eV": -1.9}}, "states_at_the_fermi_level_per_eV_per_atom": 1.02, "mean_states_per_eV_per_atom_in_ranges_from_the_fermi_level": {"−1.5 to 0 eV": 0.9, "−0.3 to 0 eV": 0.93, "0 to 0.3 eV": 0.89, "0 to 1.5 eV": 0.98}, "shares_at_the_fermi_level_percent": {"Ti 3d": 72, "Ta 5d": 17, "C 2p": 2, "the rest": 9}, "states_at_the_fermi_level_per_eV_per_atom_of_its_element": {"Ti 3d": 1.23, "Ta 5d": 0.85, "C 2p": 0.1}}, "structure": {"cell": {"a": 9.69, "b": 4.247, "c": 8.147, "beta": 115.54}, "sites": [["Ti", "4i", 0.1126, 0, 0.1875], ["Ti", "4i", 0.1224, 0, 0.6755], ["Ti", "4i", 0.3649, 0, 0.0641], ["Ta", "4i", 0.3645, 0, 0.5468], ["C", "4i", 0.1251, 0, 0.9363]], "relaxed_in": "r²SCAN", "starting_structure": "a calculated one from the Alexandria database"}, "ground_state": {"method": "r²SCAN", "program": "our DFT code", "energy_above_hull_meV_per_atom": 100, "magnetic_order": "none"}, "notes_on_the_results": {"notes": ["Within 1.5 eV of the Fermi level the density of states, per eV and atom and averaged over about 0.1 eV, is highest (1.18) at +1.40 eV. Within 1.5 eV of the Fermi level it is lowest (0.69) at −0.45 eV."]}, "run_times": {"this_property": ["Our DFT code, r²SCAN single point with density of states (10 atoms, 10×10×10 k-mesh, 18×18×18 k-mesh for the density of states): 70 s on 16 vCPUs (AMD EPYC)."]}}